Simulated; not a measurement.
{"formula": "AgRhBr4", "space_group": "C2/m", "property": "relaxed structure and formation energy", "method": {"name": "r²SCAN+rVV10", "program": "dft", "known_error": "On layered crystals in our tests, it missed measured formation enthalpies by 0.08 eV per atom and volumes by 1.9% on average. Its competing phases and elements may have used any of our builds. Put on one zero, their energies agreed within 0.13 meV per atom in nine of ten, but about one magnetic run in fifty ended in another state."}, "notes": ["A learned potential took the relaxation's first steps, and DFT finished it. No distortion of lower symmetry was looked for, except any that an order of spins or orbitals brings, so the crystal may be unstable against one.", "The hull is built from a list of measured and predicted phases of these elements, in the same method. Most of those were relaxed by a learned potential and then loosely by DFT, which in a few left the potential's cell as it was.", "In our tests the cohesive energies of 22 transition metals missed by 0.4 eV per atom on average, and a compound carries its elements' errors in proportion.", "A label such as Br1 counts that element's sites, in the structure's order.", "The formation energy is relative to fcc Ag, fcc Rh and solid Br₂.", "Our list of phases has no other structure of this formula, so none was compared.", "r²SCAN+rVV10 puts Cu's and Ag's filled d levels too high, so such a compound's gap is typically 1 to 2 eV too narrow, and can close."], "caution": "Some of these results are doubtful; see the notes after them.", "values": {"formation_energy_eV_per_atom": -0.479, "energy_above_hull_meV_per_atom": 42, "cohesive_energy_eV_per_atom": 2.97, "band_gap_eV": 0.42, "gap_is_direct": false, "least_direct_gap_eV": 0.97, "density_g_per_cm3": 5.83, "volume_Å3_per_atom": 25.19, "magnetic_order": "none", "dimensions_of_bonding": 2, "is_polar": false, "nearest_neighbours_Å": {"Rh–Br": 2.5, "Ag–Br": 2.82}, "neighbours": {"Ag": "6 Br (4 at 2.82 and 2 at 2.93 Å) [AgBr₆ octahedron, angles 76 to 104°]", "Rh": "6 Br at 2.50 Å [RhBr₆ octahedron, angles 84 to 96°]", "Br1": "2 Rh at 2.50 Å (96° apart) and 1 Ag at 2.93 Å", "Br2": "1 Rh at 2.50 Å and 2 Ag at 2.82 Å"}, "shortest_distances_of_other_pairs_Å": {"Ag–Ag": 3.73, "Rh–Rh": 3.73}, "lowest_mixture_of_other_formulas": [{"formula": "RhBr3", "space_group": "C2/m", "share_of_atoms": 0.667, "formation_energy_eV_per_atom": -0.563, "structure_is_from": "the Materials Project"}, {"formula": "AgBr", "space_group": "Fm-3m", "share_of_atoms": 0.333, "formation_energy_eV_per_atom": -0.436, "structure_is_from": "the Materials Project"}], "energy_above_that_mixture_meV_per_atom": 42}, "structure": {"cell": {"a": 11.689, "b": 3.726, "c": 7.099, "beta": 102.17}, "sites": [["Ag", "2a", 0, 0, 0], ["Rh", "2d", 0, 0.5, 0.5], ["Br", "4i", 0.1198, 0, 0.4068], ["Br", "4i", 0.3718, 0, 0.1694]], "relaxed_in": "r²SCAN+rVV10", "before_relaxation": {"source": "a calculated one from the Alexandria database", "space_group": "C2/m", "cell": {"a": 12.276, "b": 3.795, "c": 7.338, "beta": 98.49}, "sites": [["Ag", "2a", 0, 0, 0], ["Rh", "2d", 0, 0.5, 0.5], ["Br", "4i", 0.1156, 0, 0.4054], ["Br", "4i", 0.3859, 0, 0.1844]]}}, "notes_on_the_results": {"notes": ["With a gap as narrow as this crystal's, r²SCAN+rVV10 can put the wrong valley lowest, as it does in Ge.", "Through its 6 Br, Ag shares edges with 2 Ag and 4 Rh. Through its 6 Br, Rh shares edges with 4 Ag and 2 Rh.", "The strongest bonds, judged by their lengths, form layers, and the shortest contact between those is Br–Br at 3.58 Å.", "No lower state came from starting with parallel or opposed spins.", "The band gap is indirect, from the zone-boundary point k = (1, 0, 0) to a point near k = (1, 0.27, 0). The least direct gap lies at a point near k = (1.11, 0.32, −0.36). Here k is in the reciprocal axes of the conventional cell."]}, "run_times": {"relaxation_and_ground_state": ["The learned potential PET-MAD, first guess at the structure, which DFT may not use (6 atoms): 10 s on 4 vCPUs (AMD EPYC).", "r²SCAN+rVV10 single point, 3 runs (6 atoms): from 7 s (96 k-points, light settings) to 16 s (288 k-points) on 4 vCPUs (Intel Xeon), summing to 35 s.", "r²SCAN+rVV10 single point (12 atoms, 48 k-points, spin-polarised, light settings): 7 s on 16 vCPUs (Intel Xeon).", "r²SCAN+rVV10 relaxation, 2 runs (6 atoms): 7 s (288 k-points, 2 steps) and 10 s (120 k-points, 7 steps) on 16 vCPUs (Intel Xeon).", "r²SCAN+rVV10 single point with band energies (6 atoms, 200 k-points, bands at 235 k-points): 8 s on 16 vCPUs (Intel Xeon).", "r²SCAN+rVV10 single point with band energies, 3 runs (6 atoms, 200 k-points): from 10 s (bands at 15 k-points) to 14 s (bands at 50 k-points) on 4 vCPUs (Intel Xeon), summing to 36 s.", "Together these used 14 vCPU-minutes."]}}